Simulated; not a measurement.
{"formula": "Cs2MnTe2", "space_group": "Ibam", "property": "dielectric response", "method": {"name": "r²SCAN+rVV10 finite displacements for the vibrations and the Born charges, by forces and Berry phases, and HSE06 perturbation theory for the electronic permittivity, at 0 K, in its magnetic order", "program": "dft", "known_error": "In our tests of this method on magnetic insulators in which HSE06 gave a value, most of them with a U, the electronic permittivity was typically 5% from the measured one (12 crystals, whose mean errors reached 10%), and the static one typically 7% (15, many measured at room temperature, whose mean errors reached 21%)."}, "notes": ["Perturbation theory here doesn't take r²SCAN with spin, so the electronic permittivity is HSE06's, on the same structure.", "The indices and the reflectance, at normal incidence, hold well below the gap and above the vibrations, and the polarisability is by Clausius and Mossotti's relation. A single permittivity is a mean over directions, and the single index and the reflectance follow from the mean electronic permittivity. The principal indices are listed lowest first, and the birefringence is their spread.", "Tensors have x along a and y in the plane of a and b, and a Born tensor is that of the atom at its site's listed position, with a row for each direction of the field.", "The listed frequencies are harmonic, at Γ and transverse, with each degenerate set given once. Stability away from Γ wasn't calculated.", "The values leave out spin–orbit coupling.", "The remaining notes are on the crystal's structure and ground state.", "Without a U, the gap in r²SCAN+rVV10 of a compound with moments on an open d shell can be several times too narrow.", "With spin–orbit coupling a gap in r²SCAN+rVV10 is usually too narrow, so it needn't be nearer the real one than the gap without.", "r²SCAN+rVV10 can choose the wrong magnetic order, or give one to a crystal that really has none."], "values": {"static_permittivity": 6.98, "electronic_permittivity": 4.2, "ionic_permittivity": 2.78, "refractive_index": 2.05, "principal_refractive_indices": [1.983, 1.99, 2.168], "birefringence": 0.185, "reflectance_below_the_gap": 0.118, "electronic_polarisability_Å3_per_formula_unit": 26.3, "static_permittivity_tensor": [[6.96, 0, 0], [0, 6.31, 0], [0, 0, 7.66]], "electronic_permittivity_tensor": [[3.96, 0, 0], [0, 3.93, 0], [0, 0, 4.7]], "born_charges_e": [{"site": "Cs", "mean": 1.21, "tensor": [[1.25, 0.24, 0], [0.11, 1.22, 0], [0, 0, 1.16]]}, {"site": "Mn", "mean": 1.5, "tensor": [[1.04, 0, 0], [0, 1.04, 0], [0, 0, 2.41]]}, {"site": "Te", "mean": -1.96, "tensor": [[-1.77, -0.55, 0], [-0.5, -1.74, 0], [0, 0, -2.37]]}], "infrared_active_frequencies_cm-1": [45, 49, 63, 66, 70, 76, 79, 174, 182, 189], "permittivity_that_each_adds": [0.08, 0.17, 0.61, 0.0, 0.53, 0.51, 0.2, 0.46, 0.11, 0.11], "other_optical_frequencies_cm-1": [39, 42, 46, 48, 55, 56, 58, 60, 73, 78, 78, 87, 113, 126, 156, 159, 193], "highest_polar_longitudinal_frequency_cm-1": 199}, "structure": {"cell": {"a": 7.918, "b": 15.237, "c": 7.089}, "sites": [["Cs", "8j", 0.1684, 0.3541, 0], ["Mn", "4a", 0, 0, 0.25], ["Te", "8j", 0.1826, 0.1002, 0]], "relaxed_in": "r²SCAN+rVV10", "starting_structure": "a measured one from the Crystallography Open Database"}, "ground_state": {"method": "r²SCAN+rVV10", "program": "dft", "energy_above_hull_meV_per_atom": 0, "magnetic_order": "antiferromagnetic"}, "notes_on_the_results": {"notes": ["Of the 2.78 that the ions add to the mean permittivity, 0.61 comes from the vibration at 63 cm⁻¹ (kinetic energy 65% Te and 35% Cs), 0.53 from that at 70 cm⁻¹ (54% Cs and 37% Te) and 0.51 from that at 76 cm⁻¹ (63% Cs and 31% Te). The lowest vibration that adds 0.1 or more is at 49 cm⁻¹ (81% Cs and 19% Te), and adds 0.17. The polar vibrations' mean frequency, weighted by what each adds and taken over inverse squares, is 75 cm⁻¹. That leaves out those under 49 cm⁻¹, which together add only 0.08.", "The lowest optical vibration's kinetic energy is 59% Te and 41% Cs, and the highest one's 76% Mn and 24% Te.", "The structure's symmetry forbids piezoelectricity.", "For comparison, the crystal was relaxed again and calculated wholly in PBEsol, with a U of 3.9 eV on Mn, without dispersion forces. Its volume there is 0.2% larger. Its gap on the k-mesh is then 2.31 eV. That gives a mean electronic permittivity of 4.62 and a static one of 8.13, with the lowest vibration at 38 cm⁻¹. That relaxation, and any run in PBEsol with phonons or Berry phases, count in this record's times, but not in its values."]}, "run_times": {"this_property": ["r²SCAN+rVV10 finite-difference Γ-point phonons with their ground state (10 atoms, 32 k-points, spin-polarised): 3.0 min on 16 vCPUs (AMD EPYC).", "r²SCAN+rVV10 single point with Berry-phase polarisation (10 atoms, 4×4×4 k-mesh, spin-polarised): 37 s on 4 vCPUs (AMD EPYC).", "r²SCAN+rVV10 single point with Berry-phase polarisation, 10 runs (10 atoms, 4×4×4 k-mesh, spin-polarised): 18 to 29 s each on 16 vCPUs (AMD EPYC), summing to 4.1 min.", "HSE06 single point (10 atoms, 16 k-points, spin-polarised): 47 s on 16 vCPUs (AMD EPYC).", "HSE06 DFPT permittivity and Born charges with their ground state (10 atoms, 16 k-points, further k-points of its own for the field's response, spin-polarised): 7.2 min on 32 vCPUs (AMD EPYC).", "PBEsol+U single point (10 atoms, 32 k-points, spin-polarised): 20 s on 4 vCPUs (AMD EPYC).", "PBEsol+U relaxation (10 atoms, 32 k-points, spin-polarised, 5 steps): 36 s on 4 vCPUs (AMD EPYC).", "PBEsol+U relaxation (10 atoms, 96 k-points, spin-polarised, 2 steps): 12 s on 16 vCPUs (AMD EPYC).", "PBEsol+U single point with band energies (10 atoms, 96 k-points, bands at 30 k-points, spin-polarised): 22 s on 16 vCPUs (AMD EPYC).", "PBEsol+U single point with band energies (10 atoms, 96 k-points, bands at 8 k-points, spin-polarised): 35 s on 4 vCPUs (AMD EPYC).", "PBEsol+U DFPT Γ-point phonons, permittivity and Born charges with their ground state (10 atoms, 32 k-points, further k-points of its own for the field's response, spin-polarised): 96 s on 16 vCPUs (AMD EPYC).", "Together these used 6.7 vCPU-hours."]}}